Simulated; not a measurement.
{"formula": "PbNiUO6", "space_group": "P312", "property": "electric field gradients and quadrupole couplings", "method": {"name": "r²SCAN+U (U = 2.4 eV on Ni and 1 eV on uranium)", "program": "our DFT code", "known_error": "In our tests on 74 crystals, none a known magnet or with a U, 83 quadrupole couplings lay typically 10% from the measured ones, but small ones can be far off, and in four salts with nearly degenerate d orbitals Fe's Mössbauer splittings were mostly 1.6 to 3 times too large."}, "notes": ["The gradients are for atoms at rest. Vzz is the tensor's principal value of largest size. A coupling is the size of eQVzz/h, for the isotope's tabulated quadrupole moment Q (Stone, IAEA, INDC(NDS)-0833, 2021).", "Spin–orbit coupling is left out, which can move the gradients at and beside Pb and U. In our tests it moved some heavy elements' by next to nothing, and Bi's in Bi₂Se₃ by over half.", "The gradient at Ni is less sure than the known error says. In our repeats of gradients over 0.3 × 10²¹ V/m² that passed our other checks, our DFT code's and VASP's sizes differed by over a quarter at 17 of 48 sites of Ni and 12 of 44 of Ir, against 4% of all others.", "We haven't compared a gradient at Pb with measurement, so the known error doesn't cover it.", "The gradients are those of the magnetic state, whose order, uneven filling of the orbitals or slight distortion can give a site a gradient or an asymmetry that the structure's symmetry forbids. Where it makes a site's atoms differ, the largest is given. An NQR line leaves out the hyperfine field of that order, which would split it.", "The remaining notes are on the crystal's structure and ground state.", "In our tests on oxides of divalent Mn or Ni, the gap in r²SCAN with a U was mostly too narrow, by up to 1.8 eV.", "With spin–orbit coupling a gap in r²SCAN+U is usually too narrow, so it needn't be nearer the real one than the gap without.", "r²SCAN+U can choose the wrong magnetic order, or give one to a crystal that really has none."], "values": {"sites": {"Pb": {"Vzz_1e21_V_per_m2": -1.74, "asymmetry": 0.0}, "Ni": {"Vzz_1e21_V_per_m2": -0.88, "asymmetry": 0.0, "isotope": "61Ni", "quadrupole_coupling_size_MHz": 3.43, "highest_NQR_line_MHz": 1.72}, "U": {"Vzz_1e21_V_per_m2": null}, "O": {"Vzz_1e21_V_per_m2": 7.69, "asymmetry": 0.74, "Vzz_axis": "towards a neighbouring Pb", "isotope": "17O", "quadrupole_coupling_size_MHz": 4.76, "highest_NQR_line_MHz": 1.31}}}, "structure": {"cell": {"a": 5.28, "c": 4.776}, "sites": [["Pb", "1a", 0, 0, 0], ["Ni", "1d", "1/3", "2/3", 0.5], ["U", "1f", "2/3", "1/3", 0.5], ["O", "6l", 0.3397, -0.001, 0.7361]], "relaxed_in": "r²SCAN+U (U = 2.4 eV on Ni and 1 eV on uranium)", "starting_structure": "a calculated one from the Alexandria database"}, "ground_state": {"method": "r²SCAN+U", "program": "our DFT code", "energy_above_hull_meV_per_atom": 57, "magnetic_order": "antiferromagnetic"}, "notes_on_the_results": {"notes": ["In 10²¹ V/m², Vzz comes out as +8.31 (asymmetry 0.00) at U. That isn't given as a value, since the f shell may be partly filled, and this calculation can't be relied on for which of its orbitals are filled.", "By Löwdin's projections, O's p orbital along the axis of Vzz holds 1.51 electrons, and the two across it 1.68 each on average. These counts move charge from anions to cations, so they compare only between sites with like neighbours, and to about 0.03 electron. In our tests an imbalance of under 0.2 electron followed the gradient poorly."]}, "run_times": {"this_property": ["Our DFT code, r²SCAN+U single point with electric field gradients (18 atoms, 196 k-points, spin-polarised): 23 s on 16 vCPUs (Intel Xeon).", "Our DFT code, r²SCAN+U single point (18 atoms, 196 k-points, spin-polarised): 27 s on 16 vCPUs (Intel Xeon).", "Together these used 13 vCPU-minutes."]}}